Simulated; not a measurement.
{"material": "amorphous Hf₇₃Ta₂₀Al₇ oxide", "family": "amorphous high-κ oxides", "design": {"base": "Hf", "second": "Al", "second_percent": 7, "third": "Ta", "third_percent": 20, "fourth": null, "fourth_percent": 0, "nitrogen": 0}, "nominal_atomic_percent": {"Al": 2.28, "Hf": 23.82, "O": 67.37, "Ta": 6.53}, "method": "One cell of this glass, which learned potentials quenched from the melt and DFT then relaxed. One cell's values scatter about the glass's. Springs kept the hot anions from pairing. So fast a quench leaves more disorder than a real glass has, and the composition may really crystallise or unmix. VASP then calculated the cells in r²SCAN+rVV10 at one k-point, without spin. A cell counts as relaxed if no force is over 0.15 eV/Å. A learned potential proposes how the ions follow a strain or a field, and directions in which it slides are pinned. That can leave one cell's modulus a fifth too high. The moduli are Voigt's averages, an upper bound. Neighbours are counted within 1.32 times the cation's usual distance to its three nearest anions, and their means are over the cations. The mean bond length averages each kind of bond's median. The formation energy is from the elements' crystals and molecules, whose runs had their own cutoff and k-meshes, with no correction. The electrons' responses are plain r²SCAN's. The spectrum is of independent electrons on a finer mesh, with the empty bands raised by HSE06's shift. Tauc's line is fitted where α is 30,000 to 200,000 per cm, and no gap is given where it ends well below the cells' lowest transitions. The index is at 633 nm, from ε∞ in a finite field, with that spectrum's dispersion.", "check_against_measurements": {"summary": "Against measurements on dense films and bulk glasses of oxides and oxynitrides, this method's mean error, and its root-mean-square error in a change, were: density 1% low and 5% (45 cases); Young's modulus 18% low and 21% (29 cases); index 1% high and 3% (34 cases); dielectric constant κ 3% low and 37% (76 cases); Tauc gap 13% low and 23% (31 cases, and 1 with no value). Over amorphous materials of all sorts, they were 1% high and 2% for 50 bond lengths, and 1% high and 13% for 53 coordination numbers. No formation energy or thermal conductivity was compared.", "properties": {"density": {"bar": "met", "least_change_taken_as_resolved": "12%"}, "Young's modulus": {"bar": "missed, with an error in a change of 21% (23% among films), against a bar of 11% and 64% for predicting no change", "least_change_taken_as_resolved": "26%"}, "refractive index": {"bar": "missed, with an error in a change of 4.1% among films, against a bar of 3.5% and 19% for predicting no change", "least_change_taken_as_resolved": "7%"}, "dielectric constant κ": {"bar": "missed, with an error in a change of 37% (45% among films), against a bar of 15% and 90% for predicting no change", "least_change_taken_as_resolved": "57%"}, "Tauc gap": {"bar": "missed, with an error in a change of 23%, against a bar of 9% and 39% for predicting no change", "least_change_taken_as_resolved": "26%"}, "mean bond length": {"bar": "missed, with an error in a change of 2.7% among films, against a bar of 2% and 22% for predicting no change", "least_change_taken_as_resolved": "4%"}, "mean coordination number": {"bar": "missed, with an error in a change of 13% (15% among films), against a bar of 10% and 69% for predicting no change", "least_change_taken_as_resolved": "17%"}}}, "atoms_in_the_cell": {"Al": 2, "Hf": 24, "O": 66, "Ta": 6}, "density_g_per_cm3": 8.569, "youngs_modulus_gpa": 132.22, "mean_coordination": 6.188, "mean_bond_length_angstrom": 2.074, "formation_energy_ev_per_atom": -3.55, "static_dielectric_constant": 16.108, "refractive_index": 2.043, "tauc_gap_ev": 4.984, "bulk_modulus_gpa": 117.045, "shear_modulus_gpa": 50.399, "electronic_dielectric_constant": 4.048, "hse06_gap_between_levels_at_gamma_ev": 4.885, "failures": [], "structure_from_the_learned_potential": {"cubic_cell_side_angstrom": 10.822, "positions_angstrom": {"Al": [[7.902, 3.561, 8.982], [9.658, 10.414, 10.501]], "Hf": [[7.37, 6.826, 3.885], [4.284, 9.312, 3.309], [2.06, 5.702, 9.592], [1.089, 0.157, 2.479], [8.389, 4.513, 1.449], [4.134, 8.371, 10.021], [4.999, 7.115, 6.663], [10.363, 9.393, 4.56], [3.682, 10.097, 6.856], [2.128, 7.628, 5.108], [10.638, 3.728, 7.844], [3.719, 3.184, 0.724], [5.672, 2.135, 6.701], [10.807, 1.857, 5.082], [2.411, 4.377, 6.034], [9.763, 7.608, 1.879], [5.259, 4.361, 3.755], [9.748, 6.922, 9.566], [10.544, 5.444, 4.406], [5.888, 5.686, 9.634], [2.694, 2.093, 8.241], [9.065, 0.761, 7.728], [1.205, 9.34, 8.531], [6.255, 0.554, 9.344]], "O": [[5.68, 1.56, 0.232], [1.872, 5.582, 4.272], [9.45, 6.032, 0.497], [1.603, 9.547, 4.401], [3.442, 3.385, 4.476], [0.968, 7.472, 9.292], [1.834, 1.35, 4.229], [7.104, 0.557, 7.336], [1.315, 2.602, 6.554], [0.007, 0.629, 0.62], [3.955, 6.616, 8.935], [1.838, 2.114, 1.725], [5.467, 0.321, 3.399], [7.665, 2.559, 2.133], [3.155, 0.068, 2.63], [6.113, 5.705, 7.579], [8.664, 4.69, 7.826], [5.66, 7.149, 0.115], [7.381, 4.41, 10.462], [0.391, 4.981, 6.305], [2.623, 9.598, 9.827], [0.158, 9.176, 2.34], [9.641, 8.657, 0.018], [10.535, 3.489, 4.06], [6.056, 8.395, 3.131], [3.758, 4.824, 2.26], [6.726, 5.106, 2.63], [4.788, 2.506, 2.441], [4.471, 9.023, 1.298], [7.296, 10.412, 1.5], [8.177, 0.24, 9.772], [9.062, 5.797, 2.972], [5.879, 9.574, 10.155], [4.549, 4.394, 10.318], [2.079, 0.252, 7.608], [3.234, 6.239, 6.286], [7.72, 6.81, 9.132], [5.505, 6.046, 4.754], [3.016, 1.961, 10.197], [3.986, 3.159, 7.009], [6.082, 2.986, 4.968], [10.385, 10.408, 8.867], [9.522, 2.364, 6.543], [4.564, 0.786, 8.103], [8.608, 5.83, 5.355], [1.891, 4.308, 0.353], [2.768, 6.914, 0.458], [0.554, 6.336, 2.316], [2.138, 8.636, 6.926], [10.3, 0.507, 3.62], [2.174, 4.32, 8.165], [4.765, 8.785, 7.914], [8.858, 8.322, 3.719], [9.22, 2.454, 8.985], [0.803, 2.412, 9.186], [0.03, 5.183, 9.28], [4.261, 0.793, 5.552], [7.716, 7.466, 1.648], [10.027, 10.641, 6.127], [0.154, 7.478, 5.048], [10.022, 3.369, 0.949], [3.068, 7.606, 3.169], [6.945, 7.672, 6.039], [4.167, 8.715, 5.307], [9.553, 7.49, 7.551], [6.448, 2.748, 8.476]], "Ta": [[8.058, 6.48, 7.11], [3.684, 1.548, 3.897], [0.678, 2.547, 0.281], [6.423, 1.242, 1.942], [6.406, 8.689, 1.164], [2.42, 6.165, 2.146]]}}, "structure_relaxed_by_dft": {"cubic_cell_side_angstrom": 10.788, "positions_angstrom": {"Al": [[7.884, 3.547, 8.971], [9.615, 10.388, 10.475]], "Hf": [[7.339, 6.813, 3.872], [4.238, 9.268, 3.29], [2.07, 5.69, 9.56], [1.099, 0.166, 2.481], [8.382, 4.503, 1.451], [4.102, 8.356, 10.0], [4.974, 7.094, 6.646], [10.333, 9.36, 4.537], [3.666, 10.058, 6.833], [2.132, 7.581, 5.07], [10.609, 3.726, 7.824], [3.722, 3.167, 0.737], [5.663, 2.123, 6.677], [10.774, 1.835, 5.081], [2.405, 4.354, 6.007], [9.73, 7.592, 1.877], [5.253, 4.352, 3.747], [9.72, 6.896, 9.536], [10.506, 5.423, 4.39], [5.868, 5.666, 9.594], [2.681, 2.088, 8.214], [9.02, 0.753, 7.713], [1.175, 9.311, 8.472], [6.208, 0.557, 9.317]], "O": [[5.646, 1.559, 0.239], [1.87, 5.545, 4.241], [9.421, 6.018, 0.5], [1.628, 9.512, 4.35], [3.439, 3.374, 4.462], [0.973, 7.453, 9.263], [1.83, 1.335, 4.221], [7.051, 0.555, 7.301], [1.312, 2.595, 6.536], [0.003, 0.636, 0.621], [3.958, 6.598, 8.886], [1.84, 2.123, 1.745], [5.459, 0.306, 3.39], [7.668, 2.551, 2.136], [3.162, 0.08, 2.601], [6.109, 5.681, 7.54], [8.652, 4.686, 7.828], [5.643, 7.127, 0.105], [7.355, 4.401, 10.442], [0.398, 4.979, 6.291], [2.601, 9.582, 9.765], [0.147, 9.158, 2.333], [9.609, 8.632, 0.011], [10.513, 3.471, 4.056], [6.02, 8.364, 3.122], [3.778, 4.79, 2.254], [6.707, 5.091, 2.624], [4.798, 2.495, 2.44], [4.434, 8.988, 1.291], [7.296, 10.373, 1.48], [8.134, 0.233, 9.724], [9.03, 5.787, 2.969], [5.839, 9.554, 10.137], [4.524, 4.37, 10.27], [2.055, 0.25, 7.566], [3.217, 6.212, 6.267], [7.693, 6.8, 9.104], [5.477, 6.029, 4.754], [2.944, 1.962, 10.198], [3.973, 3.147, 6.976], [6.073, 2.956, 4.94], [10.354, 10.403, 8.854], [9.489, 2.358, 6.54], [4.524, 0.801, 8.092], [8.574, 5.797, 5.339], [1.899, 4.336, 0.388], [2.781, 6.907, 0.448], [0.542, 6.32, 2.311], [2.125, 8.599, 6.88], [10.264, 0.5, 3.617], [2.173, 4.297, 8.144], [4.76, 8.768, 7.893], [8.82, 8.304, 3.716], [9.192, 2.436, 8.979], [0.8, 2.402, 9.14], [0.046, 5.168, 9.266], [4.259, 0.779, 5.541], [7.683, 7.426, 1.657], [10.016, 10.597, 6.124], [0.156, 7.449, 5.017], [10.008, 3.378, 0.936], [3.06, 7.55, 3.131], [6.922, 7.667, 6.018], [4.147, 8.669, 5.288], [9.529, 7.507, 7.527], [6.426, 2.75, 8.456]], "Ta": [[8.034, 6.475, 7.083], [3.692, 1.541, 3.885], [0.692, 2.525, 0.272], [6.421, 1.235, 1.947], [6.379, 8.656, 1.163], [2.4, 6.096, 2.111]]}}, "run_times": ["melt and quench on the learned potential PET-MAD-S 1.6 (with VASP's single points, to correct its pressure), 6 runs (98 to 101 atoms): 4,696 to 9,468 s each on 4 vCPUs (AMD EPYC, Intel Xeon).", "r²SCAN+rVV10 relaxation in VASP, 6 runs (98 to 101 atoms): 376 to 922 s each on 16 vCPUs (AMD EPYC, Intel Xeon).", "r²SCAN response to a field in VASP, 4 runs (98 to 101 atoms): 1,075 to 1,925 s each on 16 vCPUs (AMD EPYC, Intel Xeon).", "r²SCAN+rVV10 force constants in VASP, 4 runs (98 to 101 atoms): 572 to 755 s each on 16 vCPUs (AMD EPYC, Intel Xeon).", "r²SCAN+rVV10 elastic constants in VASP, 6 runs (98 to 101 atoms): 635 to 1,213 s each on 16 vCPUs (AMD EPYC, Intel Xeon).", "HSE06 levels in VASP, 4 runs (98 to 101 atoms): 232 to 315 s each on 16 vCPUs (AMD EPYC, Intel Xeon).", "r²SCAN optical spectrum in VASP, 4 runs (98 to 101 atoms): 470 to 813 s each on 16 vCPUs (AMD EPYC, Intel Xeon)."]}